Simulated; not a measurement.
{"formula": "Tb", "space_group": "P6_3/mmc", "property": "the elastic constants, and the bulk, shear and Young's moduli", "method": {"name": "small strains, starting from the crystal as relaxed in vdW-DF3-opt2", "program": "VASP 6.6.1", "run_in": "vdW-DF3-opt2", "as_run": ["VASP strained the relaxed crystal, in vdW-DF3-opt2."], "in_general": "The cell is strained slightly along each independent direction, its atoms are relaxed, and the elastic constants are read from the stresses, in the ground state's own method and magnetic order. The moduli are Hill's means for a dense polycrystal at 0 K. They say how a perfect crystal gives at first, and nothing of when it yields or breaks. Our DFT code, VASP or ABINIT gives the forces and stresses, and our own scripts fit the constants to them. Outside our DFT code they also relax the atoms, and they correct VASP's stress for its cutoff.", "caveats": ["Our PAW files hold the 4f electrons of Tb in the core, as those of a trivalent ion, so its 4f moments and levels are left out unless a method treats that shell by name."]}, "notes": ["VASP strained the relaxed crystal, in vdW-DF3-opt2."], "structure": {"cell": {"a": 3.562, "c": 5.593}, "sites": [["Tb", "2c", "1/3", "2/3", 0.25]], "relaxed_in": "vdW-DF3-opt2", "starting_structure": "a measured one from the Crystallography Open Database"}, "values": {"bulk_modulus_in_GPa": 43, "shear_modulus_in_GPa": 24, "Young's_modulus_in_GPa": 61}, "notes_on_the_results": {"notes": ["Elastic constants in GPa (atoms relaxed under strains of about 2%, x along a and y in the plane of a and b): C₁₁ = 74.2, C₁₂ = 23.4, C₁₃ = 25.6, C₃₃ = 86.2, C₄₄ = 21.7.", "A polycrystal, by Hill's mean: bulk modulus 42.5 GPa, shear modulus 24.3 GPa, Young's modulus 61.2 GPa, Poisson's ratio 0.26."]}, "run_times": {"this_calculation": ["The learned potential PET-OMat, finite-difference Hessian to precondition DFT's relaxation, 4 runs (2 atoms): 1 to 13 s each on 4 vCPUs (Intel Xeon), summing to 27 s.", "VASP, vdW-DF3-opt2 relaxation in a fixed cell for the elastic constants, 4 runs (2 atoms, 7,935 k-points): from 61 s (1 step) to 6.2 min (3 steps) on 16 vCPUs, summing to 13 min.", "Together these used 3.5 vCPU-hours."]}}